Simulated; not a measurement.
{"formula": "Sr2CuAu4Zn3", "space_group": "P-4m2", "property": "plasma frequency and Fermi velocity", "method": {"name": "r²SCAN", "program": "The DFT code and BoltzTraP2 26.3.1", "known_error": "In our tests on 28 metals, its plasma frequencies missed the measured ones by 13% in the median and were mostly too high, most of all in the magnets Fe and FeSn, at 1.7 and 2.6 times the measured."}, "notes": ["BoltzTraP2 interpolated the bands from 252 irreducible k-points. The sums over the Fermi surface are at 300 K, without spin–orbit coupling. The plasma frequency is Drude's, unscreened. All electrons are taken to have one mean free path λ, which isn't calculated. Correlations that make electrons heavier are left out."], "values": {"plasma_frequency_eV": 5.31, "rms_fermi_velocity_1e5_m_per_s": 7.22, "resistivity_times_mean_free_path_1e-16_ohm_m2": 13.6, "lowest_plasma_frequency_eV": 4.2, "highest_plasma_frequency_eV": 5.78, "resistivity_times_mean_free_path_along_best_axis_1e-16_ohm_m2": 11.7, "resistivity_times_mean_free_path_along_worst_axis_1e-16_ohm_m2": 20.5}, "structure": {"cell": {"a": 4.564, "c": 10.058}, "sites": [["Sr", "2g", 0, 0.5, 0.2475], ["Cu", "1a", 0, 0, 0], ["Au", "1c", 0.5, 0.5, 0.5], ["Au", "1d", 0, 0, 0.5], ["Au", "2g", 0, 0.5, 0.8762], ["Zn", "1b", 0.5, 0.5, 0], ["Zn", "2g", 0, 0.5, 0.6235]], "relaxed_in": "r²SCAN", "starting_structure": "a calculated one from the Alexandria database"}, "ground_state": {"method": "r²SCAN", "program": "dft", "energy_above_hull_meV_per_atom": 43, "magnetic_order": "none"}, "notes_on_the_results": {"notes": ["The plasma frequency is 5.78 eV in the ab plane and 4.20 along c, with a root mean square of 5.31. On their own k-mesh, these sums have 0.43 states per eV and atom at the Fermi level.", "The resistivity times λ is 11.7 × 10⁻¹⁶ Ω m² in the ab plane and 20.5 along c, with a harmonic mean of 13.6."]}, "run_times": {"this_property": ["r²SCAN single point with band energies (10 atoms, 216 k-points, bands at 50 k-points): 40 s on 4 vCPUs (AMD EPYC).", "r²SCAN single point with band energies, 4 runs (10 atoms, 216 k-points): from 17 s (bands at 105 k-points) to 37 s (bands at 320 k-points) on 16 vCPUs (AMD EPYC), summing to 1.9 min.", "BoltzTraP2, band interpolation and Boltzmann transport, 3 runs (10 atoms, 9 bands): from 13 s (105 irreducible k-points) to 15 s (50 irreducible k-points) on 4 vCPUs (AMD EPYC), summing to 42 s.", "Together these used 37 vCPU-minutes."]}}